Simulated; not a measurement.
{"material": "amorphous Ga₀.₇In₀.₃O₁.₀₉N₀.₂₇ on GaN", "family": "amorphous insulators on GaN and silicon carbide", "design": {"channel": "GaN", "host": "Ga", "guest": "In", "share": 0.3, "nitrogen": 0.2}, "what": "one cell of amorphous Ga₀.₇In₀.₃O₁.₀₉N₀.₂₇", "formula": "Ga37In16N15O57", "method": "Quenched from the melt with the learned potential PET-MAD, which also gave the vibrations, and relaxed with its cell in r²SCAN (our DFT code). The gap with vibrations is from one snapshot, so its difference from the gap at rest is noisy. A gap is at Γ. It passes over one filled level for every 20 anions, and up to as many empty ones that are spread over fewer than ten atoms. The optical permittivity is from r²SCAN in VASP.", "check_against_measurements": {"summary": "Barriers for holes were compared with 18 photoemission values from three groups, mostly of simple oxides on GaN. A change of insulator within one group's values was 0.63 eV off, against 1.03 eV for predicting no change, but among the metal oxides alone it was hardly better than predicting no change. Barriers for electrons failed the same check (1.6 eV off, no better than no change), and oxynitrides, the interface's own dipole and the other properties are unchecked.", "properties": {"barrier for holes": {"bar": "missed, with an error in a change of 0.63 eV, where 0.5 was allowed and predicting no change gives 1.03", "least_change_taken_as_resolved": "0.65 eV"}}, "failed": {"barrier for electrons": "an error in a change of 1.63 eV, against a bar of 0.50 and 1.60 for predicting no change"}}, "known_limit": "Against 12 measured cases on GaN and SiC, ten of this method's conduction edges were within about 0.8 eV, as often high as low. MgO's was about 3 eV too low, and that of an oxide of Al and Ti 1.5 eV too high. So a change in the barrier for electrons between insulators was no better than predicting none.", "caveats": ["By our own rule, a cell is partly crystallised if its cations' strongest Bragg peak is over half a perfect crystal's. Glassy ones have 0.15 to 0.4 of it, and some lie between.", "The hybrid's gaps of these glasses can miss those of real films by about 2 eV either way. Silica's is 9.9 eV against a measured 8.9 (Afanas'ev and Stesmans, 2000), and MgO's barriers on GaN are 2.3 eV for holes and 0.1 for electrons, against a measured 1.2 and 2.8 (Supardan and colleagues, 2019)."], "quench_ps": 14.4, "partly_crystallised": false, "density_g_cm3": 5.682, "optical_permittivity_zz": 4.429, "gap_ev": {"r2scan": 1.455, "hse06": 2.32, "dielectric_dependent_pbe0": 2.836, "dielectric_dependent_pbe0_with_vibrations": 2.612}, "cations": {"Ga": {"anions_around": 4.351, "median_bond_angstrom": 1.905}, "In": {"anions_around": 4.875, "median_bond_angstrom": 2.162}}, "largest_force_left_ev_angstrom": 0.047, "structure_from_learned_potential": {"lattice_angstrom": [[11.771, 0.0, 0.0], [0.0, 11.771, 0.0], [0.0, 0.0, 11.771]], "sites_fractional": [["In", 0.4368, 0.6305, 0.4852], ["O", 0.1449, 0.4928, 0.2751], ["N", 0.9593, 0.3276, 0.2704], ["O", 0.4978, 0.9912, 0.8709], ["O", 0.4555, 0.0612, 0.6189], ["O", 0.583, 0.2981, 0.4203], ["O", 0.5119, 0.8357, 0.7099], ["Ga", 0.8123, 0.1035, 0.6985], ["N", 0.7433, 0.1619, 0.1726], ["In", 0.6659, 0.4554, 0.3996], ["O", 0.7327, 0.424, 0.2243], ["N", 0.1197, 0.4597, 0.5852], ["N", 0.5627, 0.6284, 0.0829], ["N", 0.4259, 0.441, 0.9373], ["Ga", 0.8422, 0.9865, 0.4219], ["O", 0.8173, 0.4532, 0.5015], ["Ga", 0.4315, 0.1113, 0.9452], ["Ga", 0.2091, 0.5111, 0.1304], ["In", 0.9649, 0.7694, 0.2629], ["In", 0.9083, 0.8312, 0.6394], ["O", 0.6882, 0.0373, 0.4296], ["Ga", 0.1952, 0.4442, 0.4186], ["In", 0.0455, 0.3051, 0.112], ["Ga", 0.7903, 0.461, 0.0765], ["Ga", 0.9755, 0.2482, 0.4141], ["In", 0.2996, 0.1119, 0.7133], ["Ga", 0.4406, 0.406, 0.2818], ["O", 0.9534, 0.6626, 0.5895], ["O", 0.0838, 0.8666, 0.6317], ["Ga", 0.6935, 0.759, 0.487], ["Ga", 0.692, 0.688, 0.0084], ["Ga", 0.9844, 0.0522, 0.2261], ["In", 0.0759, 0.0325, 0.5595], ["O", 0.8637, 0.1634, 0.8329], ["In", 0.6068, 0.6693, 0.2491], ["In", 0.2462, 0.3576, 0.9153], ["Ga", 0.2682, 0.2146, 0.4527], ["O", 0.1257, 0.9803, 0.9566], ["O", 0.4115, 0.5196, 0.6387], ["O", 0.344, 0.2012, 0.8552], ["Ga", 0.5873, 0.1629, 0.1543], ["O", 0.7409, 0.6337, 0.3933], ["Ga", 0.9859, 0.4863, 0.2702], ["N", 0.8046, 0.9647, 0.0019], ["In", 0.818, 0.1476, 0.0106], ["O", 0.2602, 0.5852, 0.4667], ["Ga", 0.5471, 0.989, 0.7217], ["N", 0.6487, 0.7793, 0.8792], ["O", 0.7372, 0.7691, 0.148], ["N", 0.3463, 0.8037, 0.5262], ["Ga", 0.8025, 0.2839, 0.2508], ["Ga", 0.3519, 0.785, 0.69], ["O", 0.7005, 0.0046, 0.7477], ["Ga", 0.2558, 0.527, 0.6395], ["Ga", 0.6776, 0.1921, 0.4717], ["O", 0.5556, 0.1908, 0.9962], ["O", 0.5872, 0.6674, 0.5666], ["O", 0.4315, 0.006, 0.3742], ["O", 0.1299, 0.2871, 0.4242], ["Ga", 0.3783, 0.9626, 0.5153], ["O", 0.0441, 0.6089, 0.8561], ["O", 0.9703, 0.2566, 0.5828], ["Ga", 0.4313, 0.9294, 0.1284], ["Ga", 0.4904, 0.8199, 0.8871], ["O", 0.9805, 0.1316, 0.0948], ["O", 0.1938, 0.2344, 0.044], ["O", 0.1701, 0.7915, 0.8821], ["O", 0.7326, 0.2193, 0.6218], ["Ga", 0.8341, 0.3437, 0.6128], ["Ga", 0.5361, 0.3506, 0.0114], ["In", 0.2322, 0.946, 0.3259], ["O", 0.8912, 0.0182, 0.5876], ["O", 0.2601, 0.2493, 0.6093], ["O", 0.8459, 0.8327, 0.4496], ["O", 0.2604, 0.5022, 0.8023], ["Ga", 0.1886, 0.0821, 0.0582], ["O", 0.87, 0.9409, 0.2488], ["O", 0.8117, 0.2424, 0.4072], ["Ga", 0.7335, 0.9279, 0.1406], ["O", 0.5093, 0.3065, 0.1728], ["Ga", 0.4453, 0.5293, 0.7958], ["N", 0.8532, 0.4303, 0.7478], ["O", 0.3139, 0.8532, 0.205], ["In", 0.1671, 0.7434, 0.5138], ["O", 0.0987, 0.8326, 0.3738], ["O", 0.9034, 0.8706, 0.8146], ["O", 0.1079, 0.313, 0.7958], ["In", 0.0001, 0.5377, 0.7042], ["O", 0.123, 0.0702, 0.7277], ["Ga", 0.6243, 0.7107, 0.7189], ["O", 0.1374, 0.0246, 0.2], ["N", 0.1065, 0.4545, 0.0254], ["Ga", 0.984, 0.5967, 0.0074], ["N", 0.5769, 0.9902, 0.1774], ["O", 0.3568, 0.4837, 0.1693], ["Ga", 0.4242, 0.5668, 0.0472], ["O", 0.917, 0.5424, 0.1455], ["O", 0.402, 0.8309, 0.0119], ["N", 0.5153, 0.5368, 0.3484], ["O", 0.7409, 0.7854, 0.6405], ["N", 0.2378, 0.054, 0.4731], ["O", 0.2164, 0.6802, 0.6822], ["O", 0.9764, 0.0815, 0.3864], ["O", 0.3301, 0.3465, 0.384], ["Ga", 0.2037, 0.6418, 0.8519], ["Ga", 0.736, 0.4952, 0.8482], ["O", 0.6797, 0.3968, 0.9679], ["Ga", 0.7522, 0.9005, 0.8621], ["Ga", 0.1158, 0.3095, 0.6375], ["O", 0.8852, 0.3282, 0.0189], ["Ga", 0.8727, 0.5999, 0.4724], ["O", 0.4006, 0.6909, 0.8202], ["N", 0.0349, 0.7512, 0.0903], ["N", 0.8117, 0.584, 0.9631], ["In", 0.9708, 0.8837, 0.9822], ["O", 0.9761, 0.6158, 0.3591], ["O", 0.2704, 0.628, 0.0256], ["In", 0.22, 0.7991, 0.0564], ["In", 0.9468, 0.3182, 0.8548], ["Ga", 0.1508, 0.9235, 0.7934], ["O", 0.6089, 0.5587, 0.779], ["O", 0.3005, 0.9281, 0.744], ["Ga", 0.5741, 0.9633, 0.3391], ["O", 0.5999, 0.8122, 0.3685], ["O", 0.3502, 0.0562, 0.0691]]}, "structure_after_r2scan": {"lattice_angstrom": [[11.737, 0.031, -0.037], [0.031, 11.755, -0.037], [-0.037, -0.037, 11.734]], "sites_fractional": [["In", 0.4355, 0.6309, 0.4837], ["O", 0.1454, 0.4907, 0.2736], ["N", 0.9584, 0.3291, 0.2715], ["O", 0.4976, 0.9895, 0.8717], ["O", 0.4552, 0.0596, 0.6192], ["O", 0.5821, 0.3009, 0.4181], ["O", 0.5112, 0.8339, 0.7087], ["Ga", 0.8103, 0.1044, 0.699], ["N", 0.7444, 0.1614, 0.1731], ["In", 0.6653, 0.4581, 0.4003], ["O", 0.7309, 0.4252, 0.2236], ["N", 0.1191, 0.4591, 0.5847], ["N", 0.5646, 0.6261, 0.0825], ["N", 0.4263, 0.4392, 0.9359], ["Ga", 0.842, 0.9874, 0.422], ["O", 0.8176, 0.4536, 0.5023], ["Ga", 0.4314, 0.1099, 0.9461], ["Ga", 0.2095, 0.5108, 0.129], ["In", 0.9618, 0.7678, 0.2615], ["In", 0.908, 0.832, 0.6392], ["O", 0.688, 0.0393, 0.4291], ["Ga", 0.1956, 0.4424, 0.4178], ["In", 0.0458, 0.3065, 0.1139], ["Ga", 0.7897, 0.4621, 0.0769], ["Ga", 0.9753, 0.2489, 0.4139], ["In", 0.3002, 0.1117, 0.7127], ["Ga", 0.4415, 0.4039, 0.2825], ["O", 0.952, 0.6624, 0.592], ["O", 0.0834, 0.868, 0.6299], ["Ga", 0.6931, 0.7589, 0.487], ["Ga", 0.6926, 0.6886, 0.0086], ["Ga", 0.9846, 0.0518, 0.2265], ["In", 0.0747, 0.0343, 0.5598], ["O", 0.8649, 0.1641, 0.8327], ["In", 0.6062, 0.6698, 0.2491], ["In", 0.2469, 0.3579, 0.9158], ["Ga", 0.2686, 0.2134, 0.4523], ["O", 0.1226, 0.9844, 0.9543], ["O", 0.4113, 0.5198, 0.6378], ["O", 0.3433, 0.2005, 0.8566], ["Ga", 0.5882, 0.1616, 0.1541], ["O", 0.7426, 0.6346, 0.3921], ["Ga", 0.9863, 0.4872, 0.2715], ["N", 0.8048, 0.9652, 0.0019], ["In", 0.8178, 0.1481, 0.01], ["O", 0.2587, 0.5842, 0.4663], ["Ga", 0.5464, 0.9868, 0.7226], ["N", 0.6486, 0.779, 0.8792], ["O", 0.7374, 0.7702, 0.1487], ["N", 0.345, 0.8031, 0.5248], ["Ga", 0.8017, 0.2853, 0.2507], ["Ga", 0.3506, 0.7845, 0.6891], ["O", 0.6995, 0.0057, 0.7485], ["Ga", 0.2551, 0.5272, 0.6387], ["Ga", 0.6769, 0.1944, 0.4709], ["O", 0.5576, 0.1885, 0.9951], ["O", 0.5881, 0.665, 0.5648], ["O", 0.431, 0.0064, 0.3744], ["O", 0.1303, 0.2861, 0.4228], ["Ga", 0.3776, 0.9617, 0.5149], ["O", 0.0448, 0.6105, 0.8572], ["O", 0.9718, 0.256, 0.5825], ["Ga", 0.4315, 0.9293, 0.1293], ["Ga", 0.4898, 0.8183, 0.8872], ["O", 0.9807, 0.1329, 0.0964], ["O", 0.195, 0.2354, 0.047], ["O", 0.1716, 0.7935, 0.8833], ["O", 0.732, 0.221, 0.6217], ["Ga", 0.8352, 0.3435, 0.6131], ["Ga", 0.5373, 0.3486, 0.0099], ["In", 0.2318, 0.9444, 0.3267], ["O", 0.8899, 0.019, 0.5882], ["O", 0.262, 0.2496, 0.6094], ["O", 0.8456, 0.8336, 0.4493], ["O", 0.2598, 0.5023, 0.802], ["Ga", 0.1878, 0.0829, 0.0586], ["O", 0.8706, 0.9413, 0.2489], ["O", 0.811, 0.2433, 0.4069], ["Ga", 0.7343, 0.9295, 0.1409], ["O", 0.5095, 0.305, 0.1714], ["Ga", 0.4456, 0.5282, 0.7952], ["N", 0.8548, 0.4304, 0.7485], ["O", 0.3163, 0.8516, 0.2069], ["In", 0.1655, 0.7428, 0.5123], ["O", 0.0986, 0.8308, 0.3706], ["O", 0.9025, 0.8687, 0.8148], ["O", 0.1094, 0.312, 0.7964], ["In", 0.0007, 0.5373, 0.7056], ["O", 0.1234, 0.0719, 0.7274], ["Ga", 0.6246, 0.7096, 0.7179], ["O", 0.1377, 0.0224, 0.1992], ["N", 0.1047, 0.4543, 0.0243], ["Ga", 0.9843, 0.5969, 0.0083], ["N", 0.577, 0.9903, 0.1775], ["O", 0.3573, 0.4818, 0.1683], ["Ga", 0.4258, 0.5645, 0.0471], ["O", 0.9166, 0.5451, 0.1478], ["O", 0.4019, 0.8308, 0.0121], ["N", 0.514, 0.5381, 0.3465], ["O", 0.74, 0.7859, 0.6404], ["N", 0.2366, 0.0534, 0.474], ["O", 0.2152, 0.6805, 0.6817], ["O", 0.9766, 0.0823, 0.3867], ["O", 0.3308, 0.345, 0.3838], ["Ga", 0.2044, 0.6431, 0.8521], ["Ga", 0.7367, 0.4946, 0.8479], ["O", 0.6796, 0.3967, 0.9662], ["Ga", 0.7513, 0.9007, 0.8624], ["Ga", 0.1173, 0.3094, 0.6381], ["O", 0.885, 0.3285, 0.0202], ["Ga", 0.8736, 0.5992, 0.4731], ["O", 0.4001, 0.6902, 0.8203], ["N", 0.0347, 0.7514, 0.09], ["N", 0.8126, 0.5837, 0.9631], ["In", 0.9715, 0.8845, 0.9819], ["O", 0.9784, 0.6167, 0.3617], ["O", 0.271, 0.6273, 0.0254], ["In", 0.2205, 0.7982, 0.0588], ["In", 0.9486, 0.3188, 0.8567], ["Ga", 0.1512, 0.9254, 0.7944], ["O", 0.609, 0.5585, 0.7789], ["O", 0.3004, 0.9278, 0.7438], ["Ga", 0.574, 0.9645, 0.3391], ["O", 0.5987, 0.8132, 0.3692], ["O", 0.3497, 0.0561, 0.0699]]}, "run_times": ["r²SCAN and HSE06 on the channel's crystal in our DFT code (4 atoms): 11 s on 16 vCPUs (Intel Xeon).", "melt, quench and vibrations of the glass with PET-MAD, 6 runs (125 atoms): 2,183 to 3,270 s each on 4 vCPUs (AMD EPYC).", "r²SCAN relaxation of the glass in our DFT code, 5 runs (125 atoms): 107 to 531 s each on 16 vCPUs (AMD EPYC, Intel Xeon).", "levels of the glass in our DFT code, once with HSE06 and twice with dielectric-dependent PBE0, 5 runs (125 atoms): 410 to 652 s each on 16 vCPUs (AMD EPYC).", "r²SCAN relaxation of the glass in our DFT code, with no result: 263 s on 16 vCPUs (AMD EPYC).", "melt and quench of the insulator on the channel with PET-MAD, 10 runs (311 atoms): 1,279 to 1,990 s each on 16 vCPUs (AMD EPYC).", "r²SCAN relaxation of the stack in our DFT code, 10 runs (401 atoms): 484 to 831 s each on 16 vCPUs (AMD EPYC, Intel Xeon)."]}